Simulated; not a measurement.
{"formula": "Mo3Zn2N", "space_group": "P4_132", "property": "plasma frequency and Fermi velocity", "method": {"name": "r²SCAN", "program": "The DFT code and BoltzTraP2 26.3.1", "known_error": "In our tests on 28 metals, its plasma frequencies missed the measured ones by 13% in the median and were mostly too high, most of all in the magnets Fe and FeSn, at 1.7 and 2.6 times the measured."}, "notes": ["BoltzTraP2 interpolated the bands from 182 irreducible k-points. The sums over the Fermi surface are at 300 K, without spin–orbit coupling. The plasma frequency is Drude's, unscreened. All electrons are taken to have one mean free path λ, which isn't calculated. Correlations that make electrons heavier are left out."], "structure": {"cell": {"a": 6.771}, "sites": [["Mo", "12d", 0.125, 0.2061, 0.4561], ["Zn", "8c", 0.0699, 0.0699, 0.0699], ["N", "4a", 0.375, 0.375, 0.375]], "relaxed_in": "r²SCAN", "starting_structure": "a calculated one from the Alexandria database"}, "values": {"plasma_frequency_eV": 2.27, "rms_fermi_velocity_1e5_m_per_s": 2.17, "resistivity_times_mean_free_path_1e-16_ohm_m2": 22.4}, "ground_state": {"method": "r²SCAN", "program": "dft", "energy_above_hull_meV_per_atom": 33, "magnetic_order": "none"}, "notes_on_the_results": {"notes": ["On their own k-mesh, these sums have 0.54 states per eV and atom at the Fermi level."]}, "run_times": {"this_property": ["r²SCAN single point with band energies (24 atoms, 128 k-points, bands at 19 k-points): 38 s on 4 vCPUs (AMD EPYC).", "r²SCAN single point with band energies, 6 runs (24 atoms, 128 k-points): from 23 s (bands at 40 k-points) to 2.3 min (bands at 320 k-points) on 16 vCPUs (AMD EPYC), summing to 7.0 min.", "BoltzTraP2, band interpolation and Boltzmann transport, 4 runs (24 atoms): from 4 s (15 bands, 19 irreducible k-points) to 6 s (15 bands, 85 irreducible k-points) on 4 vCPUs (Intel Xeon), summing to 19 s.", "Together these used 1.9 vCPU-hours."]}}